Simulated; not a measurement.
{"formula": "KMnPO4", "space_group": "P-1", "property": "band gap", "method": {"name": "HSE06, without phonons or spin–orbit coupling", "program": "dft", "known_error": "We have no test on such salts of divalent manganese, and in our tests on ten ionic halides without moments, to which it gave 4 to 6 eV, HSE06 was 1.1 to 2.6 eV narrower than the measured band gap."}, "notes": ["Whether the gap is direct is judged in the zone of the magnetic cell, which is twice as large as the crystal's primitive cell and folds its bands.", "Excitations within a partly filled d shell can absorb light far below this gap.", "The remaining notes are on the crystal's structure and ground state.", "r²SCAN+U can choose the wrong magnetic order, or give one to a crystal that really has none."], "caution": "The crystal's structure or ground state is in some doubt; see the notes after the results.", "structure": {"cell": {"a": 5.49, "b": 8.647, "c": 8.846, "alpha": 87.6, "beta": 89.26, "gamma": 87.82}, "sites": [["K", "2i", 0.2175, 0.0079, 0.1702], ["K", "2i", 0.2387, 0.502, 0.3196], ["Mn", "2i", 0.2759, 0.6756, 0.8951], ["Mn", "2i", 0.312, 0.1552, 0.5816], ["P", "2i", 0.2174, 0.7974, 0.5546], ["P", "2i", 0.23, 0.2996, 0.9069], ["O", "2i", -0.0025, 0.7201, 0.4883], ["O", "2i", 0.0392, 0.7413, 0.0627], ["O", "2i", 0.1737, 0.8282, 0.7234], ["O", "2i", 0.2405, 0.4582, 0.8222], ["O", "2i", 0.2641, 0.9531, 0.4667], ["O", "2i", 0.3523, 0.1727, 0.8112], ["O", "2i", 0.3619, 0.3019, 0.0606], ["O", "2i", 0.4491, 0.6941, 0.5328]], "relaxed_in": "r²SCAN+U (U = 1.7 eV on Mn)", "starting_structure": "a calculated one from the Materials Project"}, "values": {"band_gap_eV": 4.75, "gap_type": "indirect, but nearly direct", "least_direct_gap_eV": 4.76, "sizes_of_the_largest_moments_within_atomic_spheres_μB": {"Mn": 4.14}}, "ground_state": {"method": "r²SCAN+U", "program": "dft", "energy_above_hull_meV_per_atom": 0, "band_gap_eV": 3.73, "magnetic_order": "antiferromagnetic"}, "notes_on_the_results": {"notes": ["The remaining notes are on the crystal's structure and ground state.", "In rougher runs, whose k-points may differ, another magnetic order has nearly the lowest one's energy, and a gap in r²SCAN+U that is about 0.4 eV narrower."]}, "run_times": {"this_property": ["HSE06 single point with band energies (56 atoms, 8 k-points, bands at 4 k-points, spin-polarised): 85 s on 32 vCPUs (AMD EPYC)."]}}